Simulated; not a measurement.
{"formula": "Be2Ge2As3P", "space_group": "C2", "property": "point defect", "of": {"defect": "Ni on Ge's site"}, "method": {"name": "HSE06 supercell at one k-point, with the atoms held where r²SCAN left them after a search in PBEsol, and corrected for its size", "program": "VASP 6.6.1, with our DFT code for the band gap and the permittivities, and pydefect 0.10.1 for the correction", "known_error": "Twelve levels of V to Ni in five semiconductors, none an oxide or halide, lay 0.2 eV too near the valence band on average and up to 0.75."}, "notes": ["Charges from +2 to −4 were calculated, in a supercell of 48 atoms whose images lie 10.0 Å apart. There, at one mean-value k-point, away from Γ, VASP relaxed 31 defect structures with PBEsol, and then, with r²SCAN, the best at each charge that the defect held. A relaxation stops, often at its first step in the second functional, once it is predicted to gain under 4 meV more in the first or 8 meV in the second, and that gain is counted. One that runs out of steps may have up to 50 meV left. The size correction (after Kumagai and Oba) uses a static permittivity of 11.7 to 12.0 by axis.", "Where Ni has a partly filled d or f shell, its levels are less sure, since its structures and spins are r²SCAN's, and a hybrid too can misplace such a shell.", "Only the nearest neighbours are listed, so longer bonds may be left out."], "caution": "Some of these results are doubtful; see the notes after them.", "structure": {"cell": {"a": 11.984, "b": 5.35, "c": 5.342, "beta": 116.46}, "sites": [["Be", "4c", 0.1216, 0, 0.8631], ["Ge", "4c", 0.1235, 0.4864, 0.379], ["As", "2a", 0, 0.7696, 0], ["As", "4c", 0.2501, 0.2428, 0.2199], ["P", "2b", 0, 0.2189, 0.5]], "relaxed_in": "r²SCAN", "starting_structure": "a calculated one from the Open Quantum Materials Database"}, "values": {"host_band_gap_eV": 1.33, "stable_charges": null, "transition_levels": [{"charges": "+1/-1", "above_valence_band_eV": null, "below_conduction_band_eV": null}, {"charges": "-1/-2", "above_valence_band_eV": 0.85, "below_conduction_band_eV": 0.48}]}, "ground_state": {"method": "r²SCAN", "program": "our DFT code", "energy_above_hull_meV_per_atom": 3, "magnetic_order": "none"}, "notes_on_the_results": {"notes": ["VASP then ran HSE06 on five of the defect's structures and on the perfect cell, with the atoms held. Those are the states that were stable in r²SCAN or might become so, and the hybrid hasn't tested any other charge. The valence-band top is the perfect cell's highest level, moved by r²SCAN's step from its k-point to the true top, and the gap of 1.3 eV is HSE06's by our DFT code.", "At a charge of 0 it was run only without spin, between two states that have spin. So a lower state there may have been missed, and the level that skips it isn't settled.", "A carrier is widely spread in the hybrid. In so small a cell its exchange with itself and the size correction then make its level too deep, so that isn't settled.", "As the Fermi level rises through the gap, the defect's charge seems to go from +1 to −1, then −2. (+1/−1) isn't settled, and came out 0.18 eV above the valence-band top and 1.15 eV below the conduction-band bottom. It takes more than one electron at once, but there the charge 0 lies 0.01 eV higher, so near that a negative U isn't shown. (−1/−2) lies 0.85 eV above the valence-band top and 0.48 eV below the conduction-band bottom.", "Counting from the valence-band top, the study from r²SCAN's energies, in the same gap, has (0/−1) at 0.43 eV; (−1/−2) at 1.06 eV.", "At a charge of −2, with two unpaired electrons and 78% of the atoms' spin on one Ni, it has 1 P at 2.22 Å and 3 As at 2.35 Å, where Ge had 1 P at 2.35 Å and 3 As at 2.43 Å. At a charge of −1, with three unpaired electrons and 59% of the atoms' spin on one Ni, it has 1 P at 2.23 Å and 3 As at 2.34 Å, where Ge had 1 P at 2.35 Å and 3 As at 2.43 Å. At a charge of +1, with one unpaired electron and 75% of the atoms' spin on one Ni, it has 1 P at 2.19 Å and 3 As at 2.30 to 2.33 Å, where Ge had 1 P at 2.35 Å and 3 As at 2.43 Å.", "At a charge of +1 a carrier has a wide orbital, which in so small a cell gains up to 0.14 eV too much by exchange with itself, so it may be bound that much less.", "The remaining notes are on the crystal's structure and ground state.", "At its size, the gap in r²SCAN is typically 20 to 40% too narrow, by our tests, and can be under half the real one."]}, "run_times": {"this_property": ["Our DFT code, r²SCAN single point (8 atoms, 60 k-points): 11 s on 4 vCPUs (AMD EPYC).", "Our DFT code, HSE06 single point with band energies (8 atoms, 5×5×5 k-mesh, bands at 3 k-points): 99 s on 16 vCPUs (AMD EPYC).", "Our DFT code, r²SCAN single point with band energies (8 atoms, 135 k-points, bands at 4 k-points): 16 s on 4 vCPUs (AMD EPYC).", "Our DFT code, r²SCAN DFPT Γ-point phonons, permittivity and Born charges with their ground state (8 atoms, 128 k-points, 432-point k-mesh for the density and further k-points of its own for the field's response): 1.8 min on 16 vCPUs (AMD EPYC).", "pydefect, finite-size charge corrections, 37 runs: 2 to 3 s each on 4 vCPUs (AMD EPYC), summing to 94 s.", "Its runs, timed or not, include those on the perfect crystal, and the semilocal search for the defect's structures."]}}